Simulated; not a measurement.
{"formula": "LaYFe2Si4", "space_group": "Pm", "property": "relaxed structure and formation energy", "method": {"name": "r²SCAN", "program": "dft", "known_error": "On magnetic metals in our tests, it missed measured formation enthalpies by 0.08 eV per atom and volumes by 2% on average. Its competing phases and elements may have used one too. Put on one zero, their energies agreed within 0.13 meV per atom in nine of ten, but about one magnetic run in fifty ended in another state."}, "notes": ["A learned potential took the relaxation's first steps, and DFT finished it. No distortion of lower symmetry was looked for, except any that an order of spins or orbitals brings, so the crystal may be unstable against one.", "The hull is built from a list of measured and predicted phases of these elements, in the same method. Most of those were relaxed by a learned potential and then loosely by DFT, which in a few left the potential's cell as it was.", "In our tests the cohesive energies of 22 transition metals missed by 0.4 eV per atom on average, and a compound carries its elements' errors in proportion.", "The states at the Fermi level are averaged over about 0.1 eV.", "A label such as Fe1 counts that element's sites, in the structure's order.", "Our list of phases has no other structure of this formula, so none was compared.", "r²SCAN puts the magnetic metals Cr, Fe and Co too low in energy beside many of their compounds, so one that has been made can seem unstable, most of all where that element is among its competing phases. In our tests, the formation energies of CoSb, Co₂P, Zr₂Co, HfCo₂, FeGe, FeSi and Cr₃Si lay about 0.1 to 0.2 eV per atom above measured ones, but those of Pt's alloys with Cr or Fe (CrPt₃, FePt, FePt₃ and Fe₃Pt) lay about as far below.", "r²SCAN can give a metal moments that are too large, or that the real one lacks, and can choose the wrong order."], "caution": "Some of these results are doubtful; see the notes after them.", "values": {"formation_energy_eV_per_atom": -0.589, "energy_above_hull_meV_per_atom": 37, "cohesive_energy_eV_per_atom": 5.1, "band_gap_eV": 0.0, "states_at_fermi_level_per_eV_per_atom": 0.39, "unenhanced_sommerfeld_coefficient_mJ_per_K2_per_mol_of_atoms": 0.92, "density_g_per_cm3": 5.39, "volume_Å3_per_atom": 17.41, "magnetic_order": "antiferromagnetic", "kind_of_order_is_decided_in_this_method": true, "net_moment_μB_per_formula_unit": 0.0, "dimensions_of_bonding": 3, "is_polar": true, "nearest_neighbours_Å": {"Fe–Si": 2.27, "Y–Si": 2.93, "La–Si": 3.02}, "neighbours": {"La": "10 Si at 3.02 to 3.51 Å, 5 Fe (2 at 3.12, 1 at 3.29 and 2 at 3.50 Å), 2 Y at 3.87 Å and 2 La at 4.03 Å", "Y": "10 Si at 2.93 to 3.39 Å and 3 Fe (2 at 3.06 and 1 at 3.21 Å)", "Fe1": "5 Si at 2.27 to 2.38 Å, 2 Y at 3.06 Å, 2 Fe at 3.08 Å and 1 La at 3.29 Å", "Fe2": "5 Si (1 at 2.31, 2 at 2.33 and 2 at 2.40 Å), 2 Fe at 3.08 Å, 2 La at 3.12 Å and 1 Y at 3.21 Å", "Si1": "4 Fe (1 at 2.28, 2 at 2.33 and 1 at 2.38 Å), 2 Si at 2.55 Å, 2 Y at 3.01 Å and 1 La at 3.02 Å [1 more La at 3.51 Å]", "Si2": "1 Fe at 2.27 Å, 2 Si at 2.50 Å, 4 Y (2 at 3.05 and 2 at 3.14 Å) and 2 La at 3.21 and 3.29 Å", "Si3": "1 Fe at 2.40 Å, 2 Si at 2.50 Å, 4 La (2 at 3.07 and 2 at 3.15 Å) and 2 Y at 3.17 and 3.26 Å", "Si4": "4 Fe (3 at 2.31 and 1 at 2.40 Å), 2 Si at 2.55 Å, 2 Y at 2.93 and 3.39 Å and 2 La at 3.11 Å"}, "lowest_mixture_of_other_formulas": [{"formula": "YFe2Si2", "space_group": "I4/mmm", "share_of_atoms": 0.573, "formation_energy_eV_per_atom": -0.578, "structure_is_from": "the Materials Project"}, {"formula": "La6Si11", "space_group": "P2_1/c", "share_of_atoms": 0.354, "formation_energy_eV_per_atom": -0.733, "structure_is_by_analogy": true}, {"formula": "YFeSi2", "space_group": "P2_1/m", "share_of_atoms": 0.042, "formation_energy_eV_per_atom": -0.625, "structure_is_by_analogy": true}, {"formula": "FeSi2", "space_group": "Cmce", "share_of_atoms": 0.031, "formation_energy_eV_per_atom": -0.284, "structure_is_from": "the Materials Project"}], "energy_above_that_mixture_meV_per_atom": 37}, "structure": {"cell": {"a": 4.348, "b": 4.032, "c": 8.179, "beta": 103.8}, "sites": [["La", "1a", 0, 0, 0], ["Y", "1b", 0.2153, 0.5, 0.4158], ["Fe", "1a", 0.7187, 0, 0.5887], ["Fe", "1b", 0.4843, 0.5, 0.8169], ["Si", "1a", 0.2789, 0, 0.6953], ["Si", "1a", 0.6506, 0, 0.3046], ["Si", "1b", 0.566, 0.5, 0.1175], ["Si", "1b", 0.9221, 0.5, 0.7032]], "relaxed_in": "r²SCAN", "before_relaxation": {"source": "a calculated one from the Open Quantum Materials Database", "space_group": "Pm", "cell": {"a": 4.336, "b": 4.018, "c": 8.076, "beta": 103.82}, "sites": [["La", "1a", 0, 0, 0], ["Y", "1b", 0.2069, 0.5, 0.4122], ["Fe", "1a", 0.7183, 0, 0.5926], ["Fe", "1b", 0.485, 0.5, 0.8103], ["Si", "1a", 0.2758, 0, 0.6951], ["Si", "1a", 0.6479, 0, 0.3049], ["Si", "1b", 0.5598, 0.5, 0.1108], ["Si", "1b", 0.9275, 0.5, 0.7037]]}}, "notes_on_the_results": {"notes": ["The formation energy is relative to double hcp La, hcp Y (ferromagnetic in r²SCAN, unlike the real metal; the moments lower that metal by about 40 meV per Y atom), ferromagnetic bcc Fe and diamond Si.", "In its magnetic order, a distortion strains the crystal by up to 0.3% and shifts atoms by up to 0.04 Å, which is averaged out in the structure that is given."]}, "run_times": {"relaxation_and_ground_state": ["The learned potential PET-OMat, first guess at the structure, which DFT may not use (8 atoms): 8 s on 4 vCPUs (AMD EPYC).", "r²SCAN single point (8 atoms, 72 k-points, spin-polarised): 91 s on 4 vCPUs (AMD EPYC).", "r²SCAN single point, 7 runs (spin-polarised, light settings): from 41 s (16 atoms, 168 k-points) to 2.4 min (16 atoms, 160 k-points) on 16 vCPUs (AMD EPYC), summing to 13 min.", "r²SCAN relaxation, 6 runs: from 11 s (8 atoms, 270 k-points, 6 steps) to 1.8 min (16 atoms, 147 k-points, spin-polarised, 7 steps) on 16 vCPUs (AMD EPYC), summing to 5.0 min.", "r²SCAN single point, 5 runs (8 atoms, light settings): from 14 s (324 k-points) to 22 s (384 k-points) on 4 vCPUs (AMD EPYC), summing to 88 s.", "r²SCAN single point, 28 runs: from 13 s (8 atoms, 324 k-points, spin-polarised, light settings) to 97 s (32 atoms, 96 k-points, spin-polarised, light settings) on 16 vCPUs (AMD EPYC), summing to 17 min.", "r²SCAN single point with band energies (16 atoms, 360 k-points, bands at 413 k-points, spin-polarised): 3.7 min on 16 vCPUs (AMD EPYC).", "Together these used 11 vCPU-hours."]}}